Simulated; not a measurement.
{"formula": "LaC2", "space_group": "I4/mmm", "property": "relaxed structure and ground state", "method": {"name": "PBEsol", "program": "dft", "in_general": "The crystal is relaxed with density functional theory in a plane-wave PAW code, using PBEsol, a GGA functional, with spin. DFT starts from a learned potential's guess (PET-MAD or PET-OMat) where that lies near the starting structure, and from the starting structure too where the guess goes far. A few collinear magnetic orders are tried wherever a moment survives, and the relaxation keeps the starting symmetry unless such an order lowers it. All this is at 0 K, for perfectly ordered crystals, without zero-point energy, spin–orbit coupling, a Hubbard U or long-range dispersion forces."}, "structure": {"cell": {"a": 3.891, "c": 6.53}, "sites": [["La", "2a", 0, 0, 0], ["C", "4e", 0, 0, 0.4009]], "relaxed_in": "PBEsol", "starting_structure": "a measured one from the Crystallography Open Database", "before_relaxation": {"space_group": "I4/mmm", "cell": {"a": 3.934, "c": 6.572}, "sites": [["La", "2a", 0, 0, 0], ["C", "4e", 0, 0, 0.403]]}}, "values": {"volume_Å3_per_atom": 16.48, "density_g_per_cm3": 5.47, "formation_energy_eV_per_atom": -0.126, "band_gap_eV": 0.0, "magnetic_order": "none"}, "measured": ["Measured at an unlisted temperature: a = 3.934 Å and c = 6.572 Å (Atoji et al., Journal of the American Chemical Society 80, 1804, 1958; COD 4124622). The relaxed volume is 2.8% smaller. In the measured cell, the relaxed fractional coordinates put every atom within 0.02 Å of its measured place."], "notes_on_the_results": {"notes": ["Relaxed LaC₂: space group I4/mmm, 3 atoms in the primitive cell, 16.48 Å³ per atom, 5.47 g/cm³", "Neighbours: La has 10 C (2 at 2.62 and 8 at 2.83 Å) and 4 La at 3.89 Å. C has 1 C at 1.29 Å and 5 La (1 at 2.62 and 4 at 2.83 Å).", "Formation energy: −0.126 eV per atom, from double hcp La (space group P6_3/mmc) and graphite (space group P6_3/mmc).", "Magnetism: no moments. No lower state came from starting with parallel spins.", "Band gap (PBEsol): none, so it is a metal. The density of states at the Fermi level, averaged over about 0.1 eV, is 0.33 per eV per atom."]}, "run_times": {"this_calculation": ["PBEsol single point, 4 runs (3 atoms): from 2 s (200 k-points, spin-polarised) to 5 s (9×9×9 k-mesh, spin-polarised, light settings) on 4 vCPUs, summing to 15 s.", "PBEsol relaxation, 2 runs (3 atoms): 4 s (800 k-points, 6 steps) and 8 s (4,500 k-points, 5 steps) on 4 vCPUs (AMD EPYC).", "PBEsol single point with band energies (3 atoms, 864 k-points, bands at 392 k-points): 4 s on 4 vCPUs (AMD EPYC).", "Together these used 2.1 vCPU-minutes."]}}